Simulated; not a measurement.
{"title": "The residual resistivity of W (bcc) with Mo on sites of W, 12.0 for each 100 of all its sites", "composition, at.%": {"W": 88.0, "Mo": 12.0}, "the perfect crystal": "W (bcc), Im-3m (229)", "series": ["The residual resistivity of W (bcc) with Mo on sites of W", "The residual resistivity of W (bcc) with defects, about 12 for each 100 of all the crystal's sites", "The residual resistivity of metals with Mo on sites of the host, about 12 for each 100 of all the crystal's sites"], "method": "The Kubo–Greenwood formula, summed by our own script on the levels and velocities of plane-wave PAW DFT in VASP 6.6.1, in r²SCAN, PBEsol and LDA, all on structures that PBEsol relaxed at 400 eV on 2×2×2 k-points. Each method has one self-consistent run on each cell, on 8 other inequivalent k-points, at 400 eV, with a Gaussian smearing of 0.1 eV and the PBE PAW datasets Mo and W. The runs have no spin, and no moments were tried. A periodic cell conducts perfectly by itself, so each one's conductivity, as a mean over directions, was summed with an added scattering rate η of 0.1 to 0.5 eV (a Lorentzian's half width), and fitted to 1/(ρ + aη) + cη. The result is the cells' mean ρ, and the extrapolation is our own. The atoms are at rest, so it leaves out phonons, as well as grain boundaries, surfaces, spin–orbit coupling and localisation beyond the cell.", "structures found by": "Three supercells of different shapes each had 200 W sites. In each, 24 random W atoms were replaced by Mo. Each cell was shaken and relaxed on the learned potential PET-MAD, and PBEsol then relaxed its atoms and its cell. The disorder is frozen in, and wasn't annealed. We didn't calculate whether the crystal would hold so much, or would hold it in this form, so a real film may instead have other defects, clusters or a second phase.", "our tests": "We compared about 680 of our results with about 3 defects for each 100 sites, in PBEsol, with the dilute limit by another method and program, which they needn't match exactly. In hosts with ample carriers, about 530 defects with no spin gave a median of 0.99 times that limit, with four fifths between 0.78 and 1.22 times, and all between 0.3 and 2.5. Another 70 weak scatterers, whose limit is under 5 µΩ·cm, gave 0.8 to 2.3 times, and 34 that were run with spin 0.2 to 1.9. In semimetals and other hosts with few carriers, 46 gave 0.1 to 3.3 times. That leaves out the cases that we call unresolved and ten whose guests lay in another place, and no larger amount was compared. The functionals share these errors, so their spread is no bound on them.", "lab check": "This method narrowly passed its lab check on crystals. r²SCAN (or PBEsol, for three with moments) was off by a factor of 1.32 on average, where our limit for passing is 1.35, against the measured residual resistivities of 21 crystals with 2 to 26% of vacancies or solutes. It gave 0.6 to 1.3 times the measured value, but 3.5 times for one nitride whose perfect crystal is unstable. It put in the right order all ten pairs that differ only in amount, and whose measured values differ by over 20%. None had interstitials or exchanged atoms, and none was of NiAl, TiN, Ru, Mo, Rh or Ir.", "doubts": ["The perfect crystal should give zero, but gives 0.11 µΩ·cm in r²SCAN, 0.13 µΩ·cm in PBEsol and 0.12 µΩ·cm in LDA, as the fit can take low transitions between a crystal's own bands for scattering. This value may be too high by about as much.", "Spin–orbit coupling, which these values lack, raised the resistivity of a lone defect of their sort by 134% in our other runs.", "Some of these results are doubtful; see the notes after them."], "the methods' range, as % of their mean": 5, "each element's rough share of the states at the Fermi level within the atoms' spheres, in r²SCAN, %": {"W": 86, "Mo": 14}, "the first cell": {"vectors, Å": [[-3.136, -6.272, -12.557], [3.135, -12.55, 6.282], [-14.148, -1.574, 4.722]], "atoms, Å": [["Mo", -1.57, -14.12, -7.85], ["Mo", -12.57, -12.55, -6.27], ["Mo", -12.58, -18.83, 0.01], ["Mo", -9.43, -15.69, -3.13], ["Mo", -14.15, -14.12, -1.56], ["Mo", -9.43, -9.41, -6.27], ["Mo", -15.72, -9.41, -3.13], ["Mo", 0.0, -12.55, -3.14], ["Mo", -6.29, -15.69, 3.15], ["Mo", 0.0, -12.55, 0.01], ["Mo", -14.14, -7.85, -1.56], ["Mo", -12.58, -9.41, 0.01], ["Mo", -3.14, -6.27, -3.14], ["Mo", -3.15, -12.55, 3.15], ["Mo", -12.58, -9.41, 3.15], ["Mo", -11.01, -10.99, 4.72], ["Mo", -3.14, -6.28, 0.01], ["Mo", -6.3, -12.55, 6.29], ["Mo", -9.43, -6.28, 3.15], ["Mo", -6.29, -6.28, 3.15], ["Mo", -1.57, -1.57, -1.57], ["Mo", -9.44, -12.55, 9.43], ["Mo", -6.3, -9.41, 6.29], ["Mo", -1.58, -7.85, 4.71], ["W", -9.43, -18.82, -3.13], ["W", -7.86, -17.25, -4.7], ["W", -6.29, -15.69, -6.27], ["W", -6.29, -18.82, -3.13], ["W", -4.72, -17.25, -4.71], ["W", -3.14, -15.68, -6.28], ["W", -1.57, -17.26, -4.71], ["W", -14.14, -14.12, -4.7], ["W", -14.15, -17.26, -1.55], ["W", -12.58, -15.69, -3.13], ["W", -11.0, -14.12, -4.7], ["W", -9.43, -12.55, -6.27], ["W", -7.86, -10.98, -7.84], ["W", -6.28, -9.41, -9.42], ["W", -4.71, -7.84, -10.99], ["W", -11.01, -17.26, -1.56], ["W", -7.86, -14.12, -4.7], ["W", -6.29, -12.55, -6.27], ["W", -4.71, -10.98, -7.84], ["W", -3.14, -9.41, -9.42], ["W", -7.86, -17.26, -1.56], ["W", -6.29, -15.69, -3.13], ["W", -4.72, -14.12, -4.7], ["W", -3.14, -12.55, -6.28], ["W", -1.57, -10.98, -7.85], ["W", -4.72, -17.26, -1.56], ["W", -3.14, -15.68, -3.13], ["W", -1.57, -14.12, -4.71], ["W", 0.0, -15.69, -3.14], ["W", -15.71, -9.42, -6.27], ["W", -14.14, -7.84, -7.84], ["W", -14.14, -10.98, -4.7], ["W", -12.57, -9.41, -6.27], ["W", -11.0, -7.84, -7.84], ["W", -12.58, -12.55, -3.13], ["W", -11.0, -10.98, -4.7], ["W", -7.86, -7.84, -7.84], ["W", -6.28, -6.28, -9.41], ["W", -12.58, -15.69, 0.01], ["W", -11.0, -14.12, -1.56], ["W", -9.43, -12.55, -3.13], ["W", -7.86, -10.98, -4.7], ["W", -6.28, -9.41, -6.27], ["W", -4.71, -7.84, -7.85], ["W", -3.13, -6.27, -9.42], ["W", -11.01, -17.26, 1.58], ["W", -9.44, -15.69, 0.01], ["W", -7.86, -14.12, -1.56], ["W", -6.29, -12.55, -3.13], ["W", -4.71, -10.98, -4.71], ["W", -3.13, -9.41, -6.28], ["W", -7.86, -17.26, 1.58], ["W", -6.29, -15.69, 0.01], ["W", -4.72, -14.12, -1.56], ["W", -3.14, -12.55, -3.14], ["W", -1.57, -10.98, -4.71], ["W", -3.14, -15.69, 0.01], ["W", -1.57, -14.12, -1.57], ["W", 0.0, -15.69, 0.01], ["W", -14.14, -7.85, -4.7], ["W", -12.57, -6.27, -6.27], ["W", -14.15, -10.98, -1.56], ["W", -12.58, -9.41, -3.13], ["W", -11.0, -7.85, -4.7], ["W", -9.43, -6.27, -6.27], ["W", -12.58, -12.55, 0.01], ["W", -11.01, -10.98, -1.56], ["W", -9.43, -9.42, -3.13], ["W", -7.86, -7.85, -4.7], ["W", -6.28, -6.28, -6.27], ["W", -4.71, -4.71, -7.85], ["W", -12.58, -15.69, 3.15], ["W", -11.01, -14.12, 1.58], ["W", -9.44, -12.55, 0.01], ["W", -7.86, -10.98, -1.56], ["W", -6.28, -9.41, -3.13], ["W", -4.71, -7.84, -4.71], ["W", -3.14, -6.28, -6.28], ["W", -9.44, -15.69, 3.15], ["W", -7.86, -14.12, 1.58], ["W", -6.29, -12.55, 0.01], ["W", -4.72, -10.98, -1.56], ["W", -3.14, -9.41, -3.14], ["W", -1.57, -7.84, -4.71], ["W", -4.72, -14.12, 1.58], ["W", -3.14, -12.55, 0.0], ["W", -1.57, -10.98, -1.57], ["W", -14.15, -10.98, 1.58], ["W", -1.58, -14.12, 1.58], ["W", 1.57, -14.12, 1.57], ["W", -15.71, -6.28, -3.12], ["W", -12.57, -6.28, -3.13], ["W", -11.0, -7.85, -1.56], ["W", -9.43, -6.28, -3.13], ["W", -7.86, -4.71, -4.7], ["W", -12.58, -12.55, 3.15], ["W", -11.01, -10.98, 1.58], ["W", -9.43, -9.41, 0.01], ["W", -7.86, -7.85, -1.56], ["W", -6.29, -6.28, -3.13], ["W", -4.71, -4.71, -4.71], ["W", -11.01, -14.12, 4.72], ["W", -9.44, -12.55, 3.15], ["W", -7.86, -10.98, 1.58], ["W", -6.29, -9.41, 0.01], ["W", -4.72, -7.84, -1.57], ["W", -1.57, -4.71, -4.71], ["W", -9.44, -15.69, 6.29], ["W", -7.86, -14.12, 4.72], ["W", -6.29, -12.55, 3.15], ["W", -4.72, -10.98, 1.58], ["W", -3.14, -9.41, 0.0], ["W", -1.58, -7.84, -1.57], ["W", -4.72, -14.12, 4.72], ["W", -1.58, -10.98, 1.58], ["W", 0.0, -9.41, 0.0], ["W", -1.58, -14.12, 4.71], ["W", 0.0, -12.55, 3.15], ["W", 1.57, -10.98, 1.57], ["W", -14.15, -4.71, -1.56], ["W", -14.14, -7.85, 1.59], ["W", -12.58, -6.28, 0.01], ["W", -11.0, -4.71, -1.56], ["W", -11.0, -7.85, 1.58], ["W", -9.43, -6.28, 0.01], ["W", -7.86, -4.71, -1.56], ["W", -6.28, -3.14, -3.13], ["W", -9.43, -9.42, 3.15], ["W", -7.86, -7.84, 1.58], ["W", -6.29, -6.28, 0.01], ["W", -4.71, -4.71, -1.57], ["W", -3.14, -3.14, -3.14], ["W", -11.01, -14.12, 7.86], ["W", -9.44, -12.55, 6.29], ["W", -7.86, -10.98, 4.72], ["W", -6.29, -9.41, 3.15], ["W", -4.72, -7.84, 1.58], ["W", -1.57, -4.71, -1.57], ["W", -7.87, -14.12, 7.86], ["W", -4.72, -10.98, 4.72], ["W", -3.15, -9.41, 3.14], ["W", -1.58, -7.84, 1.57], ["W", 0.0, -6.28, 0.0], ["W", -3.15, -12.55, 6.29], ["W", -1.58, -10.98, 4.71], ["W", 0.0, -9.41, 3.14], ["W", -0.01, -12.55, 6.28], ["W", 1.56, -10.98, 4.71], ["W", -14.15, -4.71, 1.58], ["W", -12.58, -6.28, 3.15], ["W", -11.0, -4.71, 1.58], ["W", -9.43, -3.14, 0.01], ["W", -12.58, -9.42, 6.29], ["W", -11.0, -7.85, 4.72], ["W", -7.86, -4.71, 1.58], ["W", -6.29, -3.14, 0.0], ["W", -11.01, -10.98, 7.87], ["W", -9.44, -9.42, 6.29], ["W", -7.87, -7.85, 4.72], ["W", -4.72, -4.71, 1.57], ["W", -3.14, -3.14, 0.0], ["W", -7.87, -10.98, 7.86], ["W", -4.72, -7.85, 4.72], ["W", -3.15, -6.28, 3.15], ["W", -1.58, -4.71, 1.57], ["W", 0.0, -3.14, 0.0], ["W", 0.0, -6.28, 3.14], ["W", -12.57, -3.14, 3.15], ["W", -12.58, -6.28, 6.29], ["W", -11.0, -4.71, 4.72], ["W", -9.43, -3.14, 3.15], ["W", -7.86, -1.57, 1.58], ["W", -7.86, -4.71, 4.72], ["W", -6.29, -3.14, 3.14], ["W", -4.72, -1.57, 1.57], ["W", -11.01, -14.12, 11.0]]}, "notes_on_the_results": {"doubts": ["In r²SCAN, PBEsol and LDA a higher range of η moves the value by over 20%."]}, "run_times": ["relaxations with the learned potential PET-MAD, and not DFT, 4 runs (200 atoms): 24 to 38 s each on 4 vCPUs (AMD EPYC).", "PBEsol relaxation, in VASP, 4 runs (200 atoms): 775 to 1,539 s each on 32 vCPUs (AMD EPYC).", "r²SCAN single point with optical matrix elements, in VASP, 6 runs (200 atoms): 2,029 to 3,673 s each on 32 vCPUs (AMD EPYC, Intel Xeon).", "PBEsol single point with optical matrix elements, in VASP, 6 runs (200 atoms): 1,462 to 2,453 s each on 32 vCPUs (AMD EPYC, Intel Xeon).", "LDA single point with optical matrix elements, in VASP, 6 runs (200 atoms): 1,051 to 2,210 s each on 32 vCPUs (AMD EPYC, Intel Xeon)."]}